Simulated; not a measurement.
{"formula": "Ga2S3", "space_group": "Cc", "property": "the optical frequencies, with the atoms that move in each", "method": {"name": "lattice dynamics at Γ, starting from the crystal as relaxed in HSEsol", "program": "our DFT code", "run_in": "HSEsol", "as_run": ["Our DFT code calculated the vibrations at Γ by perturbation theory in HSEsol, for the relaxed crystal. The force constants come from a coarser k-mesh than usual, and are corrected by the change that r²SCAN shows between the two."], "in_general": "The harmonic frequencies at the zone centre of the primitive cell are calculated in the ground state's own method and magnetic order, for a metal or an insulator. They leave out the longitudinal shift, anharmonicity and the rest of the zone, so they can't show that a crystal is stable. Against 15 or more crystals' measurements, r²SCAN's and HSE06's highest frequency was typically 2 or 3% off, more if soft. Our DFT code gives the force constants, or VASP the forces on displaced atoms, from which our own scripts take them. The scripts impose the crystal's symmetry and the acoustic sum rule, and find the modes."}, "notes": ["Our DFT code calculated the vibrations at Γ by perturbation theory in HSEsol, for the relaxed crystal. The force constants come from a coarser k-mesh than usual, and are corrected by the change that r²SCAN shows between the two."], "values": {"lowest_optical_vibration_at_Γ_in_cm⁻¹": 73, "highest_vibration_at_Γ_without_the_longitudinal_shift_in_cm⁻¹": 415}, "structure": {"cell": {"a": 11.133, "b": 6.398, "c": 6.994, "beta": 121.11}, "sites": [["Ga", "4a", 0, 0.0668, 0], ["Ga", "4a", 0.159, 0.4028, 0.4906], ["S", "4a", 0.0286, 0.4139, 0.1073], ["S", "4a", 0.2038, 0.0884, 0.6358], ["S", "4a", 0.3628, 0.4099, 0.1159]], "relaxed_in": "HSEsol", "starting_structure": "a measured one from the Crystallography Open Database"}, "notes_on_the_results": {"notes": ["Optical vibrations at Γ in cm⁻¹, each with the element that has the largest share of its kinetic energy: 73 (54% Ga), 82 (63% Ga), 86 (67% S), 100 (67% Ga), 114 (60% S), 117 (76% Ga), 142 (56% Ga), 147 (67% Ga), 148 (51% Ga), 159 (62% Ga), 174 (50% S), 233 (87% S), 273 (58% Ga), 285 (52% S), 293 (54% S), 316 (72% S), 332 (79% S), 337 (82% S), 340 (80% S), 342 (80% S), 357 (95% S), 359 (88% S), 359 (94% S), 394 (64% S), 395 (69% S), 415 (78% S), 415 (79% S). In a polar crystal these are the transverse frequencies.", "Each element's frequency in cm⁻¹, if one of its atoms moved in every primitive cell, all in step, with the other atoms held, as a root mean square over sites and directions: Ga 215 and S 290. The root mean square of all the frequencies at Γ, with the three acoustic ones as zero, is 263 cm⁻¹."]}, "run_times": {"this_calculation": ["Our DFT code, HSEsol DFPT Γ-point phonons with their ground state (10 atoms, 3×3×3 k-mesh): 23 min on 16 vCPUs (AMD EPYC).", "Our DFT code, r²SCAN DFPT Γ-point phonons with their ground state, 2 runs (10 atoms): 10 s (3×3×3 k-mesh) and 19 s (72 k-points) on 16 vCPUs (AMD EPYC).", "Together these used 6.3 vCPU-hours."]}}